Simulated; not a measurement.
{"formula": "Ba2CuWO6", "space_group": "I4/mmm", "property": "lattice thermal conductivity", "of": {"temperature_K": 300}, "method": {"name": "the phonons' Boltzmann equation with three-phonon, four-phonon and isotope scattering but none by spins, and wave-like tunnelling between branches, on forces from r²SCAN", "program": "The DFT code, phono3py 4.13 and FourPhonon 1.3, with our own scripts for the force constants", "known_error": "In our test of r²SCAN near 300 K on 44 crystals that are bonded in three dimensions, it lay typically 13% above single crystals' measured values and 50% above polycrystals', and one in ten was off by a factor of 2. None of those was a metal or a magnet, or held hydrogen."}, "notes": ["The conductivity is a mean over directions, for the perfect lattice as it is at 0 K, whether or not that survives to this temperature.", "The force constants were fitted to the forces in 44 randomly displaced supercells, with Born charges found by perturbation theory with PBEsol+U, on the crystal as relaxed in that, with a U of 7 eV on Cu and 6.2 eV on W.", "The strongest bonds set the cubic forces' share, which says little of a loosely held atom.", "The carriers' medians are weighted by the heat that each mode carries, and that of the free path needn't be the product of the other two. These medians follow whichever modes still carry the heat, so more scattering can raise them.", "Branches are counted from the lowest at each wavevector.", "The phonons' mesh has 810 wavevectors, and a listed mode's share of the heat is that of all its equivalent wavevectors together. The modes nearest Γ also stand for the longer waves that the mesh misses, so their shares, and those of the lowest frequencies, depend on the mesh.", "Tunnelling between branches is in the conductivity, and is left out of the shares of the heat and of the medians.", "The grains' walls are taken to scatter every phonon. The values by axis within one grain have the bulk crystal's tunnelling.", "An element's sites are numbered in the order in which the structure lists them.", "The heat capacity and the diffusivity too are the vibrations' alone.", "Wavevectors q are in the reciprocal axes of the conventional cell.", "The values leave out spin–orbit coupling.", "The remaining notes are on the crystal's structure and ground state.", "A measured crystal that otherwise matches it is reported with a distortion to a lower symmetry, which the calculated one lacks.", "r²SCAN can choose the wrong magnetic order, or give one to a crystal that really has none."], "caution": "The crystal's structure or ground state is in some doubt; see the notes after the results.", "structure": {"cell": {"a": 5.539, "c": 8.792}, "sites": [["Ba", "4d", 0, 0.5, 0.25], ["Cu", "2a", 0, 0, 0], ["W", "2b", 0, 0, 0.5], ["O", "4e", 0, 0, 0.2824], ["O", "8h", 0.2535, 0.2535, 0]], "relaxed_in": "r²SCAN", "starting_structure": "a measured one from the Crystallography Open Database"}, "values": {"conductivity_W_per_m_K": 5.1, "conductivity_by_axis_W_per_m_K": {"a": 6.0, "b": 6.0, "c": 3.3}, "isotopically_pure_conductivity_W_per_m_K": 5.1, "conductivity_in_100_nm_grains_W_per_m_K": 3.9, "conductivity_by_axis_within_one_100_nm_grain_W_per_m_K": {"a": 4.5, "b": 4.5, "c": 2.6}, "frequency_below_which_heat_is_carried_in_100_nm_grains_cm-1": {"50%": 96, "90%": 339}, "percent_of_heat_by_the_lowest_three_branches_in_100_nm_grains": 47, "lattice_thermal_diffusivity_mm2_per_s": 2.0, "isochoric_heat_capacity_MJ_per_m3_K": 2.5, "heat_carriers": {"median_free_path_nm": 17, "median_speed_km_per_s": 2.6, "median_lifetime_ps": 6.6, "percent_of_heat_capacity_that_carries_half_the_heat": 1.8}, "frequency_below_which_heat_is_carried_cm-1": {"50%": 71, "90%": 312}, "percent_of_heat_by_frequency_cm-1": {"0 to 50": 28, "50 to 100": 35, "100 to 150": 14, "150 to 200": 8, "200 to 250": 2, "250 to 300": 2, "300 to 350": 4, "350 to 400": 3, "over 400": 4}, "percent_of_heat_by_branch": {"1": 16, "2": 18, "3": 24, "4": 5, "5": 1, "6": 4, "7 to 30": 32}, "modes_that_carry_the_most_heat": [{"branch": 3, "at": "q = (1/9, 0, 0)", "equivalent_wavevectors": 4, "frequency_cm-1": 40, "speed_km_per_s": 5.8, "lifetime_ps": 34, "percent_of_heat": 6.3}, {"branch": 3, "at": "q = (1/9, 0, 1/5)", "equivalent_wavevectors": 8, "frequency_cm-1": 52, "speed_km_per_s": 5.2, "lifetime_ps": 18, "percent_of_heat": 4.9}, {"branch": 3, "at": "q = (1/9, 1/9, 0)", "equivalent_wavevectors": 4, "frequency_cm-1": 52, "speed_km_per_s": 5.3, "lifetime_ps": 18, "percent_of_heat": 2.5}, {"branch": 3, "at": "q = (1/9, 1/9, 1/5)", "equivalent_wavevectors": 8, "frequency_cm-1": 62, "speed_km_per_s": 4.9, "lifetime_ps": 11, "percent_of_heat": 2.4}, {"branch": 2, "at": "q = (1/9, 0, 0)", "equivalent_wavevectors": 4, "frequency_cm-1": 20, "speed_km_per_s": 3.0, "lifetime_ps": 40, "percent_of_heat": 1.9}, {"branch": 2, "at": "q = (1/9, 1/9, 0)", "equivalent_wavevectors": 4, "frequency_cm-1": 33, "speed_km_per_s": 3.2, "lifetime_ps": 35, "percent_of_heat": 1.7}, {"branch": 1, "at": "q = (1/9, 0, 0)", "equivalent_wavevectors": 4, "frequency_cm-1": 18, "speed_km_per_s": 2.7, "lifetime_ps": 42, "percent_of_heat": 1.7}, {"branch": 3, "at": "q = (0, 0, 1/5)", "equivalent_wavevectors": 2, "frequency_cm-1": 30, "speed_km_per_s": 3.9, "lifetime_ps": 34, "percent_of_heat": 1.6}], "heat_capacity_weighted_anharmonic_linewidth_percent_of_frequency": 2.1, "cubic_forces_at_classical_thermal_displacements_percent_of_harmonic": 17, "four_phonon_percent_of_heat_carrying_phonons_scattering": 10, "tunnelling_percent_of_conductivity": 6}, "ground_state": {"method": "r²SCAN", "program": "dft", "energy_above_hull_meV_per_atom": 12, "magnetic_order": "antiferromagnetic"}, "notes_on_the_results": {"notes": ["The forces are those of the antiferromagnetic state that was calculated, at 0 K. Its spins then have less symmetry than the crystal, so the fit averages the force constants over their domains, and misses the harmonic forces by 1.5%. Heat that the spins carry is left out, and so is their scattering of phonons. That scattering would lower the lattice's part, above all where the spins are disordered. In our test at 300 K, MnF₂, MnO and MnTe, and NiO and Fe₂O₃ with a U, came out at 0.7 to 1.4 times their measured conductivities, but Cr₂O₃ at 3.4 times.", "The conductivity would be 12% higher without four-phonon scattering, and 1% lower in the relaxation-time approximation.", "Our own correction for the longest sound waves, which phono3py's mesh samples poorly, gives 11% of the conductivity.", "Tunnelling isn't calculated again for the mean values without four-phonon scattering, with one isotope of each element and in grains, but is held at 0.29 W/(m K).", "By the fitted force constants, the lowest optical mode at Γ is 93 cm⁻¹, moving the atoms mostly perpendicular to c, with 100% of its kinetic energy on O (100% on O2); and the lowest mode of the waves that double the cell, at q = (1/2, 1/2, 0), is 66 cm⁻¹, with 76% of its kinetic energy on Ba and 23% on W.", "A separate calculation of its harmonic spectrum, by frozen waves, found no imaginary mode at its own wavevectors.", "The remaining notes are on the crystal's structure and ground state.", "The crystal's relaxation began in space group I4/m with 10 atoms in the primitive cell, and ended within 0.03 Å of the higher symmetry of space group I4/mmm.", "Without a U, the gap in r²SCAN of a compound with moments on an open d shell can be several times too narrow."]}, "run_times": {"this_property": ["Drawing of randomly displaced supercells: 1 s on 4 vCPUs (AMD EPYC).", "r²SCAN single point, 48 runs (spin-polarised): from 26 s (60 atoms, 2×2×2 k-mesh) to 2.0 min (100 atoms, 2×2×2 k-mesh) on 16 vCPUs (AMD EPYC), summing to 41 min.", "PBEsol+U single point, 4 runs (20 atoms, spin-polarised): from 18 s (24 k-points, light settings) to 50 s (32 k-points) on 4 vCPUs (AMD EPYC), summing to 1.9 min.", "PBEsol+U search for the lowest filling of the orbitals, 2 runs (20 atoms, 12 k-points, spin-polarised, light settings): 10 to 31 s each on 4 vCPUs (AMD EPYC).", "PBEsol+U relaxation, 2 runs (20 atoms, spin-polarised): 23 s (32 k-points, 7 steps) and 29 s (168 k-points, 2 steps) on 16 vCPUs (AMD EPYC).", "PBEsol+U single point with band energies, 3 runs (20 atoms, 168 k-points, spin-polarised): from 21 s (bands at 22 k-points) to 42 s (bands at 145 k-points) on 16 vCPUs (AMD EPYC), summing to 92 s.", "PBEsol+U DFPT permittivity and Born charges with their ground state (20 atoms, 75 k-points, 144-point k-mesh for the field's response in a reduced basis, spin-polarised): 5.0 min on 16 vCPUs (AMD EPYC).", "phono3py and FourPhonon, phonon Boltzmann transport with three-phonon scattering and randomly sampled four-phonon processes, after a fit of force constants to given forces (10 atoms, 810 three-phonon q-points): 2.6 min on 16 vCPUs (Intel Xeon).", "Together these used 14 vCPU-hours."]}}